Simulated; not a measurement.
{"formula": "TaAs2", "space_group": "C2/m", "property": "Raman spectrum", "method": {"name": "harmonic modes at Γ, from force constants by perturbation theory in r²SCAN", "program": "The DFT code, with our own scripts for the modes and their symmetries", "known_error": "In our tests on 8 metals, half of 23 measured Raman lines were met within 2.1%, but three were 13 to 15% off."}, "notes": ["Only a few kinds of bond are examined in naming a mode's motion, so it may also stretch others.", "The lines' areas aren't calculated.", "The k-points can move a metal's low modes far: in our tests a denser mesh raised one by half in one metal, and made a large imaginary one real in another.", "The values leave out spin–orbit coupling."], "caution": "Some of these results are doubtful; see the notes after them.", "values": {"lines_allowed_by_symmetry": 9, "strongest_line_cm-1": null, "strongest_line_percent_of_area": null, "strongest_line_efficiency_1e-9_per_cm_per_sr": null, "total_efficiency_1e-9_per_cm_per_sr": null, "lines": [{"frequency_cm-1": 130, "symmetry": "Ag", "kinetic_energy_and_motion": "Ta 68%, As 32%"}, {"frequency_cm-1": 132, "symmetry": "Bg", "kinetic_energy_and_motion": "Ta 62%, As 38%"}, {"frequency_cm-1": 166, "symmetry": "Ag", "kinetic_energy_and_motion": "Ta 69%, As 31%"}, {"frequency_cm-1": 172, "symmetry": "Bg", "kinetic_energy_and_motion": "As 88%"}, {"frequency_cm-1": 180, "symmetry": "Bg", "kinetic_energy_and_motion": "As 74%, Ta 26%"}, {"frequency_cm-1": 203, "symmetry": "Ag", "kinetic_energy_and_motion": "As 63%, Ta 37%"}, {"frequency_cm-1": 221, "symmetry": "Ag", "kinetic_energy_and_motion": "As 95%"}, {"frequency_cm-1": 255, "symmetry": "Ag", "kinetic_energy_and_motion": "As 86%"}, {"frequency_cm-1": 275, "symmetry": "Ag", "kinetic_energy_and_motion": "As 93%; stretches As–As"}], "optical_modes_by_where_symmetry_allows_them": {"Raman": "6Ag + 3Bg", "infrared": "2Au + 4Bu"}}, "structure": {"cell": {"a": 9.365, "b": 3.417, "c": 7.799, "beta": 119.76}, "sites": [["Ta", "4i", 0.1574, 0, 0.1962], ["As", "4i", 0.1399, 0, 0.5279], ["As", "4i", 0.4055, 0, 0.1058]], "relaxed_in": "r²SCAN", "starting_structure": "a calculated one from the Materials Project"}, "measured": ["The measured highest Raman-active phonon that isn't an LO mode is 286 cm⁻¹, by Raman scattering, on a single crystal (Jin et al., arXiv:1703.02708, 2017).", "A measured frequency includes anharmonicity, which a harmonic one leaves out, and a mode that the measurement doesn't see can lie higher."], "ground_state": {"method": "r²SCAN", "program": "dft", "energy_above_hull_meV_per_atom": 0, "magnetic_order": "none"}, "notes_on_the_results": {"notes": ["In r²SCAN the crystal has no gap, so any laser would be in resonance.", "A separate calculation of its harmonic spectrum, by frozen waves, found no imaginary mode at its own wavevectors."]}, "run_times": {"this_property": ["r²SCAN DFPT Γ-point phonons with their ground state (6 atoms, 810 k-points): 14 min on 16 vCPUs (Intel Xeon)."]}}